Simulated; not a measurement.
{"material": "amorphous Si₆₄Ge₃₆ oxide", "nominal_atomic_percent": {"Ge": 12.0, "O": 66.67, "Si": 21.33}, "how_its_cells_were_made": "The learned potential PET-MAD-S 1.6 cooled 6 melts of about 100 atoms (starting temperature 3900 to 4500 K) at 87 to 99 K/ps, with its pressure corrected to DFT's, to 45% of their starting temperature, and then to 300 K in a few ps. VASP, in r²SCAN+rVV10 without spin, then relaxed each glass's atoms and volume at 0 K. Springs kept the hot anions from pairing. So fast a quench leaves more disorder than a real glass has, and the composition may really crystallise or unmix.", "cell": "Number 3 of 6. One cell's values scatter about the glass's.", "atoms_in_the_cell": {"Ge": 12, "O": 68, "Si": 22}, "structure": {"method": "A learned potential's quench, last relaxed in r²SCAN+rVV10 by our DFT code.", "cubic_cell_side_angstrom": 11.579, "positions_angstrom": {"Ge": [[4.35, 7.94, 6.23], [7.55, 11.2, 10.72], [0.19, 4.05, 8.07], [2.86, 5.06, 6.86], [8.48, 5.33, 2.34], [10.93, 9.14, 11.45], [10.41, 11.48, 1.56], [2.05, 9.13, 10.56], [7.1, 1.38, 2.01], [10.2, 6.15, 6.76], [8.44, 9.34, 1.45], [7.17, 7.6, 6.56]], "O": [[10.81, 6.95, 8.17], [7.06, 8.99, 2.45], [4.17, 1.91, 4.36], [0.7, 2.62, 7.21], [3.67, 11.03, 3.71], [10.76, 8.9, 9.73], [9.86, 8.36, 1.03], [5.9, 10.98, 10.19], [7.85, 6.6, 1.35], [4.52, 8.65, 2.96], [0.07, 10.75, 2.53], [9.56, 6.02, 3.46], [0.83, 3.97, 0.94], [11.04, 0.88, 8.72], [6.52, 7.18, 8.13], [0.59, 9.05, 7.35], [3.18, 4.23, 5.39], [3.45, 4.02, 8.11], [11.0, 3.23, 3.13], [9.23, 4.05, 1.39], [11.22, 8.05, 3.3], [0.97, 0.03, 6.73], [4.68, 5.77, 9.62], [1.5, 1.84, 11.19], [7.07, 4.65, 3.13], [8.51, 1.99, 2.89], [7.0, 6.46, 10.56], [10.13, 10.6, 7.15], [0.04, 9.96, 4.97], [0.29, 3.83, 9.82], [6.23, 2.47, 7.36], [2.73, 4.19, 10.71], [11.23, 6.43, 5.39], [5.53, 11.28, 5.44], [5.02, 3.16, 9.88], [0.6, 5.56, 3.06], [3.64, 0.35, 11.02], [5.67, 5.15, 0.94], [1.0, 8.69, 0.33], [6.89, 4.61, 8.74], [8.74, 1.19, 7.33], [10.57, 10.84, 11.54], [7.65, 0.79, 0.45], [2.06, 3.28, 3.23], [7.82, 9.62, 11.42], [5.13, 10.33, 1.04], [1.93, 9.19, 3.1], [6.1, 0.46, 3.09], [8.96, 10.8, 2.29], [1.21, 5.3, 7.38], [3.51, 6.67, 7.03], [8.74, 11.24, 9.44], [7.32, 9.34, 6.35], [1.6, 7.92, 9.37], [4.49, 4.21, 3.13], [6.06, 2.7, 1.59], [10.48, 1.6, 1.24], [8.62, 6.71, 6.26], [4.86, 9.34, 7.2], [6.51, 11.4, 7.74], [3.78, 9.3, 10.64], [5.8, 7.23, 5.51], [5.52, 7.75, 0.73], [3.23, 8.74, 5.19], [1.45, 10.77, 10.25], [2.17, 1.17, 8.82], [10.2, 4.51, 7.4], [7.26, 1.87, 9.4]], "Si": [[6.48, 6.48, 0.49], [1.31, 3.45, 11.06], [9.67, 0.16, 8.22], [2.19, 0.63, 10.35], [9.79, 2.72, 2.18], [5.81, 4.16, 2.22], [7.21, 1.25, 7.84], [6.25, 6.03, 9.22], [3.36, 9.44, 3.74], [4.87, 0.44, 4.15], [11.07, 6.52, 3.77], [6.04, 10.33, 6.65], [3.47, 3.36, 4.05], [0.03, 10.3, 6.52], [0.85, 1.16, 7.88], [0.77, 4.01, 2.58], [5.57, 8.95, 1.79], [0.16, 8.18, 8.64], [3.91, 4.33, 9.63], [0.39, 9.48, 3.47], [4.62, 10.63, 11.1], [6.3, 3.11, 8.9]]}}, "density": {"method": "The volume that VASP's r²SCAN+rVV10 gave after the learned potential's quench.", "known_error": "It was 4% from the measured density (root mean square) in 45 oxide glasses and dense films.", "g_per_cm3": 2.76}, "thermal_conductivity": {"method": "Calculated by the harmonic theory of Allen and Feldman, in r²SCAN+rVV10 without spin, by our plane-wave PAW DFT code. That relaxed the cell's atoms again at its volume, to 0.003 eV/Å, and found its force constants by perturbation theory, at 500 eV and Γ. They were interpolated to 4×4×4 wavevectors, with the long-ranged forces of the Born charges. A mode's diffusivity sums its couplings to the others by the heat flux, and we gave that sum's delta function a Gaussian's standard deviation of 1.4 meV, which is four spacings of the lower half of the modes. The modes have Bose–Einstein statistics, and the structure is frozen at every temperature. Anharmonicity, the long free paths of sound waves, any electrons' heat and a film's interfaces are left out.", "known_error": "It usually reads low, and it failed its check on films. For about 55 bulk oxide glasses at room temperature, it gave a median 0.8 of the measured value, and 0.65 to 1.1 for eight in ten. About a quarter of those were measured as diffusivities, which we multiplied by our own heat capacities. For 19 oxide and nitride films the median was 0.8 too, but that range was 0.5 to 1.6, and it predicted the changes between one laboratory's films no better than assuming none. In–Zn and In–Ga–Zn oxides read 0.45 to 0.75, and no oxide of Hf or Zr could be checked. Other temperatures are nearly unchecked, and the cold values can be much lower still, as Si₃N₄'s was at 100 K.", "at_300_k_w_per_m_k": 0.726, "along_x_y_and_z_at_300_k_w_per_m_k": [0.742, 0.769, 0.666], "by_temperature_w_per_m_k": {"100 K": 0.417, "150 K": 0.544, "200 K": 0.626, "250 K": 0.683, "300 K": 0.726, "400 K": 0.785, "500 K": 0.823, "600 K": 0.848}}, "dielectric_response": {"method": "Perturbation theory in r²SCAN+rVV10 by our DFT code, on a shifted 2×2×2 mesh, with the ions' part from the harmonic modes at Γ. One soft mode can dominate that part in a cell.", "known_error": "These weren't themselves checked against measurements. In 356 oxide cells both constants were a median 2% above those of a method in VASP, whose static constant erred by about 25% against measured oxides. That one was 1.6 to 1.8 times too high for five of nine films with much La or Zr, and only 0.4 to 0.6 of the four highest measured constants, those of Nb₂O₅, SrTa₂O₆, LaLuO₃ and a bismuth borate.", "electronic_dielectric_constant": 2.3, "static_dielectric_constant": 4.4, "mean_born_charges_e": {"Ge": 3.17, "O": -1.61, "Si": 3.23}}, "run_times": ["r²SCAN+rVV10 relaxation, perturbation theory with a field and Allen–Feldman sums in our DFT code (102 atoms): 566 s on 16 vCPUs (AMD EPYC)."]}